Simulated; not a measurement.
{"formula": "IrWSe4", "space_group": "Cm", "property": "Mössbauer parameters", "of": {"nucleus": "193Ir"}, "method": {"name": "r²SCAN+rVV10", "program": "dft", "known_error": "These runs use the DFT code's usual PAW data, as the ground state did."}, "notes": ["The hyperfine field rests on the calculated magnetic order, leaves out its orbital and dipolar parts, which can be as large, and isn't given as a value. It has hardly been tested at this nucleus, and may be several times off.", "Spin–orbit coupling is left out, which can move the gradients at and beside Ir and W. In our tests it moved some heavy elements' by next to nothing, and Bi's in Bi₂Se₃ by over half.", "The gradients are those of the magnetic state, whose order, uneven filling of the orbitals or slight distortion can give a site a gradient or an asymmetry that the structure's symmetry forbids.", "The remaining notes are on the crystal's structure and ground state.", "Without a U, the gap in r²SCAN+rVV10 of a compound with moments on an open d shell can be several times too narrow.", "With spin–orbit coupling a gap in r²SCAN+rVV10 is usually too narrow, so it needn't be nearer the real one than the gap without.", "The magnetic orders were compared without spin–orbit coupling, which is strong on W, and can change which is lowest.", "r²SCAN+rVV10 can choose the wrong magnetic order, or give one to a crystal that really has none."], "structure": {"cell": {"a": 12.803, "b": 3.531, "c": 5.861, "beta": 101.93}, "sites": [["Ir", "2a", 0, 0, 0], ["W", "2a", 0.4957, 0, 0.5969], ["Se", "2a", 0.1033, 0, 0.4168], ["Se", "2a", 0.3962, 0, 0.1508], ["Se", "2a", 0.635, 0, 0.9426], ["Se", "2a", 0.8585, 0, 0.6381]], "relaxed_in": "r²SCAN+rVV10", "starting_structure": "a calculated one from the Alexandria database"}, "values": {"sites": {"Ir": {"isomer_shift_mm_per_s": -0.6, "quadrupole_splitting_mm_per_s": 1.88, "Vzz_1e21_V_per_m2": 12.2, "asymmetry": 0.13, "Vzz_axis": "at 75° to its shortest bond (to Se)", "contact_hyperfine_field_T": null}}}, "ground_state": {"method": "r²SCAN+rVV10", "program": "dft", "energy_above_hull_meV_per_atom": 101, "magnetic_order": "antiferromagnetic"}, "notes_on_the_results": {"notes": ["The parameters are for atoms at rest. Velocities are for the γ ray of 73 keV. The splitting has the sign of eQVzz, for the ground level's tabulated quadrupole moment Q of +751 mb (Stone, IAEA, INDC(NDS)-0833, 2021).", "At Ir the calculation gives a contact hyperfine field of size 0.2 T.", "By Löwdin's projections in the DFT code, Ir's d orbitals hold 7.84 electrons, and dxy + dx²−y² − (dxz + dyz)/2 − dz² is +0.15, with z along the axis of Vzz. These counts move charge from anions to cations, so they compare only between sites with like neighbours, and to about 0.03 electron. A positive imbalance makes Vzz more positive, but uneven p orbitals, which aren't counted, often outweigh it.", "The isomer shift is against Ir metal, from the density at the nucleus by a straight line that is fitted to the measured shifts of 7 sites. So few sites make the known error itself unsure, and five of them are complex ions, which we calculated in salts of our own choice."]}, "run_times": {"this_property": ["r²SCAN+rVV10 single point with electric field gradients (12 atoms, 180 k-points, spin-polarised): 83 s on 16 vCPUs (Intel Xeon).", "r²SCAN+rVV10 single point (12 atoms, 180 k-points, spin-polarised): 71 s on 16 vCPUs (AMD EPYC).", "Together these used 41 vCPU-minutes."]}}